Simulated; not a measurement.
{"formula": "CeNiGa6", "space_group": "P4/mmm", "property": "electric field gradients and quadrupole couplings", "method": {"name": "r²SCAN", "program": "our DFT code", "known_error": "In our tests on 74 crystals, none a known magnet or with a U, 83 quadrupole couplings lay typically 10% from the measured ones, but small ones can be far off, and in four salts with nearly degenerate d orbitals Fe's Mössbauer splittings were mostly 1.6 to 3 times too large."}, "notes": ["The gradients are for atoms at rest. Vzz is the tensor's principal value of largest size. A coupling is the size of eQVzz/h, for the isotope's tabulated quadrupole moment Q (Stone, IAEA, INDC(NDS)-0833, 2021). A site's number counts its element's sites in the structure's order.", "Spin–orbit coupling is left out, which can move the gradients at and beside Ce. In our tests it moved some heavy elements' by next to nothing, and Bi's in Bi₂Se₃ by over half.", "The gradient at Ni is less sure than the known error says. In our repeats of gradients over 0.3 × 10²¹ V/m² that passed our other checks, our DFT code's and VASP's sizes differed by over a quarter at 17 of 48 sites of Ni and 12 of 44 of Ir, against 4% of all others.", "The gradients are those of the magnetic state, whose order, uneven filling of the orbitals or slight distortion can give a site a gradient or an asymmetry that the structure's symmetry forbids. Where it makes a site's atoms differ, the largest is given. An NQR line leaves out the hyperfine field of that order, which would split it.", "The remaining notes are on the crystal's structure and ground state.", "r²SCAN leaves the 4f electron of trivalent Ce at the Fermi level, which can make an insulator a metal. A partly filled 4f shell has several states in r²SCAN, and a calculation can end in one that is up to 0.1 eV per atom above the lowest.", "r²SCAN can give a metal moments that are too large, or that the real one lacks, and can choose the wrong order."], "caution": "Some of these results are doubtful; see the notes after them.", "structure": {"cell": {"a": 4.253, "c": 7.821}, "sites": [["Ce", "1a", 0, 0, 0], ["Ni", "1b", 0, 0, 0.5], ["Ga", "2h", 0.5, 0.5, 0.1527], ["Ga", "4i", 0, 0.5, 0.3362]], "relaxed_in": "r²SCAN", "starting_structure": "a calculated one from the Materials Project"}, "values": {"sites": {"Ce": {"Vzz_1e21_V_per_m2": null}, "Ni": {"Vzz_1e21_V_per_m2": -0.96, "asymmetry": 0.0, "isotope": "61Ni", "quadrupole_coupling_size_MHz": 3.76, "highest_NQR_line_MHz": 1.88}, "Ga1": {"Vzz_1e21_V_per_m2": -1.17, "asymmetry": 0.0, "Vzz_axis": "along c (towards a neighbouring Ga)", "isotope": "69Ga", "quadrupole_coupling_size_MHz": 4.86, "highest_NQR_line_MHz": 2.43}, "Ga2": {"Vzz_1e21_V_per_m2": 7.07, "asymmetry": 0.1, "Vzz_axis": "at right angles to c", "isotope": "69Ga", "quadrupole_coupling_size_MHz": 29.2, "highest_NQR_line_MHz": 14.6}}}, "ground_state": {"method": "r²SCAN", "program": "our DFT code", "energy_above_hull_meV_per_atom": 0, "magnetic_order": "antiferromagnetic", "kind_of_order_is_decided_in_this_method": false}, "notes_on_the_results": {"notes": ["In 10²¹ V/m², Vzz comes out as +5.03 (asymmetry 0.00) at Ce. That isn't given as a value, since the f shell may be partly filled, and this calculation can't be relied on for which of its orbitals are filled.", "At Ga1, a coarser mesh of k-points changes the gradient by 7%.", "By Löwdin's projections, Ga1's p orbital along the axis of Vzz holds 0.76 electrons, and the two across it 0.77 each on average; Ga2's p orbital along the axis of Vzz holds 0.59 electrons, and the two across it 0.77 each on average. These counts move charge from anions to cations, so they compare only between sites with like neighbours, and to about 0.03 electron. In our tests an imbalance of under 0.2 electron followed the gradient poorly.", "At Ni, a coarser mesh of k-points may change the gradient by up to a quarter, or by 0.04 × 10²¹ V/m² where it is small.", "The remaining notes are on the crystal's structure and ground state.", "The magnetic order is undecided, since the states that were compared may fill their orbitals differently."]}, "run_times": {"this_property": ["Our DFT code, r²SCAN single point with electric field gradients, 2 runs (16 atoms, spin-polarised): 58 s (320 k-points) and 79 s (640 k-points) on 16 vCPUs (AMD EPYC).", "Our DFT code, r²SCAN single point (16 atoms, 320 k-points, spin-polarised): 71 s on 16 vCPUs (AMD EPYC).", "Together these used 55 vCPU-minutes."]}}